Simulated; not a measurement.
{"formula": "CaSn0.125Zr0.875O3", "space_group": "Pnma", "property": "random alloy", "of": {"alloy": "CaSn1-xZrxO3", "x": 0.875}, "method": {"name": "r²SCAN on a special quasirandom cell of 120 atoms, at 0 K and without the entropy of mixing; the gap is HSE06's without spin–orbit coupling, self-consistent on one k-point, plus what a dense mesh adds in the end members, and with degenerate band edges averaged", "program": "The DFT code, and icet 4.0 for the arrangement", "known_error": "In our tests on seven alloys with a gap and no moments, whose interaction parameters were between 0 and 0.25 eV, those lay 0.03 eV from measured or fitted values on average, usually above."}, "notes": ["In our tests two codes' mixing energies differed by up to 1.3 meV per atom, which here would be 0.06 eV in the interaction parameter.", "The cell holds only 3 Sn atoms, so it is a rough stand-in for a random alloy.", "The distances are means over each shared site's 6 nearest atoms."], "structure": {"cell": {"a": 5.76, "b": 7.999, "c": 5.571}, "sites": [["Ca", "4c", 0.0517, 0.25, 0.4863], [{"Sn": 0.125, "Zr": 0.875}, "4a", 0, 0, 0], ["O", "4c", 0.4591, 0.25, 0.6069], ["O", "8d", 0.2004, 0.5567, 0.6977]], "relaxed_in": "r²SCAN", "starting_structure": "one between the relaxed CaSnO3 and CaZrO3, both begun in the structure of CaSnO3, which is a measured one from the Crystallography Open Database"}, "values": {"band_gap_eV": null, "end_members_gaps_in_this_structure_eV": {"CaSnO3": 4.19, "CaZrO3": 5.64}, "mixing_energy_meV_per_atom": -1.5, "interaction_parameter_eV_per_shared_site": -0.07, "formation_energy_eV_per_atom": -3.459, "density_g_per_cm3": 4.73, "volume_Å3_per_atom": 12.83, "volume_above_vegards_law_percent": 0.0, "mean_nearest_neighbour_distances_Å": {"Sn–O": 2.07, "Zr–O": 2.1}}, "ground_state": {"method": "r²SCAN", "program": "dft", "energy_above_hull_meV_per_atom": 0}, "notes_on_the_results": {"notes": ["Its gap in HSE06 has no value. Taken as they stand, this cell's levels give 5.81 eV, but that is 0.3 eV above the line between the end members' gaps, and so small a cell probably lacks the clusters that would narrow it.", "The structure is the supercell's average, in CaSnO3's symmetry, and the atoms lie up to 0.04 Å from its sites. A learned potential took the relaxation's first steps, and DFT finished it.", "The formation energy is relative to fcc Ca, ω-Zr (lower in r²SCAN than its usual form), grey Sn and O₂ molecules."]}, "run_times": {"this_property": ["r²SCAN single point, 3 runs (20 atoms): from 10 s (36 k-points, spin-polarised) to 52 s (150 k-points) on 4 vCPUs, summing to 72 s.", "r²SCAN relaxation (20 atoms, 36 k-points, 5 steps): 17 s on 4 vCPUs (Intel Xeon).", "r²SCAN single point with band energies (20 atoms, 36 k-points, bands at 71 k-points): 7 s on 16 vCPUs (AMD EPYC).", "r²SCAN single point with band energies (20 atoms, 36 k-points, bands at 8 k-points): 17 s on 4 vCPUs (Intel Xeon).", "r²SCAN+SOC single point with band energies (20 atoms, 24 k-points, bands at 13 k-points): 12 s on 16 vCPUs (AMD EPYC).", "The learned potential PET-MAD, first guess at the structure, which DFT may not use (20 atoms): 12 s on 4 vCPUs (Intel Xeon).", "r²SCAN single point, 5 runs (20 atoms): from 9 s (48 k-points) to 20 s (150 k-points) on 4 vCPUs (AMD EPYC), summing to 67 s.", "r²SCAN relaxation, 2 runs (20 atoms): 14 s (36 k-points, 4 steps) and 15 s (24 k-points, 5 steps) on 4 vCPUs (AMD EPYC).", "r²SCAN relaxation (120 atoms, 2×2×2 k-mesh, 4 steps): 63 s on 16 vCPUs (AMD EPYC).", "r²SCAN single point with band energies, 2 runs: 12 s (20 atoms, 36 k-points, bands at 72 k-points) and 31 s (120 atoms, 1 k-point, bands at 4 k-points) on 16 vCPUs (AMD EPYC).", "r²SCAN single point with band energies, 3 runs (20 atoms): from 5 s (6 k-points, bands at 4 k-points) to 12 s (36 k-points, bands at 15 k-points) on 4 vCPUs (AMD EPYC), summing to 22 s.", "The learned potential PET-MAD, relaxations of the shaken end members, with the choice of their supercell (120 atoms): 42 s on 4 vCPUs (Intel Xeon).", "HSE06 single point with band energies, 4 runs (20 atoms, bands at 4 k-points): from 12 s (24 k-points) to 37 s (6 k-points) on 16 vCPUs (AMD EPYC), summing to 88 s.", "icet and the learned potential PET-MAD, search for a special quasirandom structure, and its relaxation to start DFT from (120 atoms): 27 s on 4 vCPUs (Intel Xeon).", "r²SCAN+SOC single point with band energies, 2 runs (20 atoms, 6 k-points, bands at 4 k-points): 12 to 13 s each on 4 vCPUs (AMD EPYC).", "HSE06 single point with unfolded bands (120 atoms, 1 k-point, bands at 4 k-points): 35 min on 16 vCPUs (AMD EPYC).", "Together these used 11 vCPU-hours.", "Of these, the runs added for a random alloy's supercell (methods run: r²SCAN, a learned potential, HSE06, r²SCAN+SOC) used 11 vCPU-hours.", "A calculation may also rest on runs that weren't added for it.", "Its runs, timed or not, include those on its pure end members."]}}